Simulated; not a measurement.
{"material": "ErAs on InGaP₂(001)", "family": "semiconductors under one contact", "design": {"semiconductor": "InGaP2", "face": "(001)", "contact": "ErAs"}, "name": "ErAs on InGaP₂(001)", "semiconductor": "InGaP2", "semiconductor_face": "(001)", "contact": "ErAs", "contact_structure": "rock salt", "contact_space_group": "Fm-3m", "spin": "none, so any magnetic order is left out", "terminating_element": null, "segregated_element": null, "method": "Periodic cells of alternating semiconductor and contact, each with two interfaces and its own orientation of the contact, which takes the strain. The learned potential PET-MAD chose each cell's endings and arrangement. Our DFT code then relaxed all but the semiconductor's middle in r²SCAN (with that build's own PAW datasets, at 510 eV). That build's own runs of the bulk crystals set its energies and levels against tables of the crystals' lattices, energies of formation and HSE06 band edges. A barrier joins r²SCAN's Fermi level to the bulk's HSE06 band edges through the electrostatic potential in that middle, with spin–orbit coupling in the valence edge. It and the interface energy are means of the cell's two interfaces. The interface energy is against the bulk semiconductor and the strained contact, whose strain energy is the learned potential's, at the chemical potentials given, which are in the middle of any range that is left free, and against the pure element for any added atoms. That with no reservoir has each cell at the potentials that favour it least, of those that the two crystals allow with the difference between the two mixed elements held as given. A relaxation has settled once its forces are under 0.12 eV/Å and the next step promises under 0.03 eV, or once they are under 0.35 eV/Å and two steps have gained under 0.03 eV.", "check_against_measurements": {"summary": "The calculated electron barriers were compared with 84 published values, for cleanly laid metals and a few silicides on 16 semiconductors, and their difference between two semiconductors under one contact was 0.42 eV off (root mean square), or 0.38 eV without two partly finished cases. Diamond, SiC, GaN and ZnO were then set aside, as their barriers had been 0.6 to 1.2 eV off in separate checks of changing the contact, and on the other eleven it was 0.30 eV off, against 0.58 eV for predicting none, with barriers that were 0.16 eV too low on average, and nearly 0.4 eV on ZnS, ZnTe and CdTe. The difference between two contacts on one III–V crystal was worse than predicting none, and so was that between two nitrides or other such compounds on Si or Ge. On Ge, counting a later comparison, six of the seven contacts that were calculated under 0.35 eV measure 0.49 to 0.60. The ordered alloys, InAs, GaSb, AlSb, AlP, BP, BAs, BeTe, CdSe, the polar faces of CdS, compound contacts on any of these but Si and Ge, hole barriers, interface energies and the effect of changing the face are unchecked.", "properties": {"electron barrier": {"bar": "missed, with an error in a change of 0.42 eV, against a bar of 0.40 and 1.50 for predicting no change, once two partly finished cases are counted", "least_change_taken_as_resolved": "0.45 eV"}}, "failed": {"a barrier's change between two contacts on one III–V crystal": "an error in a change of 0.22 eV, against a bar of 0.40 and 0.17 for predicting no change", "a barrier's change between two nitrides or other such compounds on Si or Ge": "an error in a change of 0.36 eV, against a bar of 0.40 and 0.26 for predicting no change"}}, "notes": ["arsenic's chemical potential is against its layers as r²SCAN relaxed them, which lie much further apart than in grey arsenic", "the 4f electrons of Er are held in the core, as for a trivalent atom", "every interface is clean and at 0 K; the search lets the outer 3 to 4 Å of each crystal mix, which for a reactive metal can take up most or all of the contact, as that may be only 11 Å thick", "the search is short and can miss the lowest arrangement, and the barriers have no image lowering or band bending", "the k-mesh is shifted to leave out the zone's centre, so states at a band's very edge aren't sampled; a negative barrier means that the Fermi level lies in the band, and its size is rough", "VASP supplied the band edges' small steps from the k-mesh to the true extrema, and the spin–orbit shift", "the learned potential was given Y in place of Er", "the two mixed elements' chemical potentials differ as the energies of formation of InP and GaP do, or as nearly as the contact allows", "InGaP₂ is an ordered crystal, which stands for the alloy with equal parts"], "caution": "Some of these results are doubtful; see the notes after them.", "electron_barrier_eV": 0.76, "hole_barrier_eV": 0.97, "hse06_band_gap_eV": 1.73, "interface_energy_J_per_m2": null, "interface_energy_with_no_reservoir_J_per_m2": null, "values_are": "means over the cells", "cells_without_a_result": 0, "barrier_standard_error_eV": 0.66, "barrier_standard_error_is": "from the difference between a cell's two interfaces", "chemical_potentials_against_the_elements_eV": {"In": -0.35, "Ga": -0.64, "P": -0.35, "Er": -1.77, "As": -1.77}, "cells": [{"contact_face": "(100)", "contact_strains_percent": [-1.5, -1.5], "area_angstrom2": 64.1, "formula": "As13Er20Ga16In17P36", "electron_barrier_eV": 0.76, "hole_barrier_eV": 0.97, "interface_energy_J_per_m2": null, "rough_electron_barriers_at_the_semiconductors_upper_and_lower_faces_from_the_field_in_its_middle_eV": [0.1, 1.43], "k_mesh": [4, 4, 1], "largest_force_eV_per_angstrom": 0.038, "relaxation_settled": true, "thickest_mixed_layer_angstrom": 0.3, "contact_atoms": 33, "contact_atoms_over_3.6_angstrom_from_the_semiconductors": 17, "structure_from_the_learned_potential": {"lattice_angstrom": [[8.004, 0.0, 0.0], [0.0, 8.004, 0.0], [0.581, -0.088, 37.414]], "species": ["As", "As", "As", "As", "Er", "Er", "Er", "Er", "P", "P", "Er", "Er", "P", "Er", "Er", "As", "P", "In", "In", "In", "In", "In", "P", "P", "P", "P", "Ga", "Ga", "Ga", "Ga", "P", "P", "P", "P", "In", "In", "In", "In", "P", "P", "P", "P", "Ga", "Ga", "Ga", "Ga", "P", "P", "P", "P", "In", "In", "In", "In", "P", "P", "P", "P", "Ga", "Ga", "Ga", "Ga", "P", "P", "P", "P", "In", "In", "In", "In", "P", "P", "P", "P", "Ga", "Ga", "Ga", "Ga", "Er", "Er", "P", "P", "P", "P", "Er", "Er", "As", "As", "Er", "Er", "Er", "Er", "As", "As", "Er", "Er", "Er", "Er", "As", "As", "As", "As"], "cartesian_positions_angstrom": [[1.417, 2.007, -16.365], [1.417, 6.018, -16.363], [5.437, 2.01, -16.342], [5.437, 6.014, -16.342], [7.441, 4.011, -16.35], [3.426, 8.014, -16.344], [7.414, 8.013, -16.34], [3.434, 4.012, -16.303], [3.377, 8.012, -13.621], [7.41, 4.01, -13.609], [1.53, 2.055, -13.45], [1.533, 5.961, -13.446], [3.484, 4.01, -13.438], [5.372, 1.977, -13.415], [5.373, 6.042, -13.414], [7.543, 8.011, -13.238], [6.117, 0.01, -11.384], [8.043, 4.006, -11.084], [1.828, 1.616, -10.098], [1.822, 6.404, -10.097], [6.116, 5.89, -9.766], [6.121, 2.128, -9.762], [3.917, 2.014, -8.495], [3.913, 5.999, -8.495], [0.078, 6.069, -8.184], [0.082, 1.944, -8.183], [-0.02, 0.004, -6.868], [0.045, 4.006, -6.982], [3.996, 8.009, -7.131], [3.98, 4.007, -7.116], [5.934, -0.0, -5.701], [5.985, 4.002, -5.747], [2.052, 8.004, -5.698], [2.044, 4.002, -5.704], [6.003, 6.003, -4.164], [6.003, 2.001, -4.164], [2.001, 6.003, -4.164], [2.001, 2.001, -4.164], [8.004, 6.003, -2.616], [0.0, 2.001, -2.616], [4.002, 6.003, -2.616], [4.002, 2.001, -2.616], [0.0, 0.0, -1.308], [0.0, 4.002, -1.308], [4.002, 8.004, -1.308], [4.002, 4.002, -1.308], [6.003, 0.0, -0.0], [6.003, 4.002, -0.0], [2.001, 8.004, -0.0], [2.001, 4.002, -0.0], [6.003, 6.003, 1.549], [6.003, 2.001, 1.549], [2.001, 6.003, 1.549], [2.001, 2.001, 1.549], [8.004, 6.003, 3.098], [0.0, 2.001, 3.098], [4.002, 6.003, 3.098], [4.002, 2.001, 3.098], [0.0, 0.0, 4.406], [0.0, 4.002, 4.406], [4.002, 8.004, 4.406], [4.002, 4.002, 4.406], [6.003, -0.011, 5.698], [6.003, 3.991, 5.698], [2.001, 8.004, 5.75], [2.001, 4.002, 5.75], [6.0, 1.99, 7.215], [6.0, 5.992, 7.215], [1.998, 2.004, 7.299], [1.998, 6.006, 7.299], [7.976, 1.989, 8.875], [7.976, 5.992, 8.875], [4.023, 1.986, 8.873], [4.023, 5.988, 8.873], [7.279, 7.991, 10.003], [7.279, 3.989, 10.002], [4.714, 7.988, 10.002], [4.714, 3.986, 10.004], [2.0, 1.924, 12.342], [2.0, 5.926, 12.342], [0.024, 3.925, 12.313], [0.023, 7.927, 12.317], [3.976, 3.926, 12.317], [3.976, 7.928, 12.312], [6.002, 1.918, 12.416], [6.002, 5.92, 12.416], [2.002, 5.932, 15.17], [2.002, 1.93, 15.17], [-0.001, 3.93, 15.205], [-0.001, 7.932, 15.212], [4.007, 3.929, 15.214], [4.007, 7.931, 15.205], [6.004, 1.929, 15.218], [6.004, 5.931, 15.218], [6.007, 5.927, 18.164], [6.007, 1.925, 18.164], [2.008, 5.926, 18.143], [2.008, 1.926, 18.142], [4.005, 7.929, 18.094], [4.006, 3.927, 18.129], [0.004, 7.929, 18.128], [0.004, 3.927, 18.098]]}, "structure_relaxed_in_r2scan": {"lattice_angstrom": [[8.004, 0.0, 0.0], [0.0, 8.004, 0.0], [0.579, -0.071, 37.253]], "species": ["As", "As", "As", "As", "Er", "Er", "Er", "Er", "P", "P", "Er", "Er", "P", "Er", "Er", "As", "P", "In", "In", "In", "In", "In", "P", "P", "P", "P", "Ga", "Ga", "Ga", "Ga", "P", "P", "P", "P", "In", "In", "In", "In", "P", "P", "P", "P", "Ga", "Ga", "Ga", "Ga", "P", "P", "P", "P", "In", "In", "In", "In", "P", "P", "P", "P", "Ga", "Ga", "Ga", "Ga", "P", "P", "P", "P", "In", "In", "In", "In", "P", "P", "P", "P", "Ga", "Ga", "Ga", "Ga", "Er", "Er", "P", "P", "P", "P", "Er", "Er", "As", "As", "Er", "Er", "Er", "Er", "As", "As", "Er", "Er", "Er", "Er", "As", "As", "As", "As"], "cartesian_positions_angstrom": [[1.424, 2.0, -16.324], [1.424, 6.026, -16.323], [5.446, 2.026, -16.235], [5.446, 6.0, -16.237], [7.455, 4.013, -16.206], [3.449, 8.015, -16.274], [7.398, 8.015, -16.299], [3.438, 4.013, -16.271], [3.415, 8.015, -13.529], [7.539, 4.013, -13.323], [1.548, 1.995, -13.555], [1.548, 6.029, -13.553], [3.477, 4.012, -13.385], [5.414, 1.981, -13.36], [5.413, 6.045, -13.363], [7.553, 8.015, -13.206], [6.148, 0.005, -11.344], [9.656, 4.008, -11.179], [1.901, 1.438, -9.975], [1.901, 6.573, -9.972], [6.011, 5.629, -9.843], [6.011, 2.373, -9.839], [3.92, 1.98, -8.407], [3.922, 6.026, -8.408], [-0.0, 6.014, -8.3], [0.001, 1.994, -8.299], [-0.095, 0.001, -6.996], [0.019, 4.004, -7.01], [3.99, 8.005, -7.057], [3.943, 4.004, -7.092], [5.941, 0.0, -5.679], [5.972, 4.002, -5.731], [1.969, 8.004, -5.715], [2.004, 4.002, -5.694], [6.003, 6.003, -4.164], [6.003, 2.001, -4.164], [2.001, 6.003, -4.164], [2.001, 2.001, -4.164], [8.004, 6.003, -2.616], [0.0, 2.001, -2.616], [4.002, 6.003, -2.616], [4.002, 2.001, -2.616], [0.0, 0.0, -1.308], [0.0, 4.002, -1.308], [4.002, 8.004, -1.308], [4.002, 4.002, -1.308], [6.003, 0.0, 0.0], [6.003, 4.002, 0.0], [2.001, 8.004, 0.0], [2.001, 4.002, 0.0], [6.003, 6.003, 1.549], [6.003, 2.001, 1.549], [2.001, 6.003, 1.549], [2.001, 2.001, 1.549], [8.004, 6.003, 3.098], [0.0, 2.001, 3.098], [4.002, 6.003, 3.098], [4.002, 2.001, 3.098], [0.0, 0.0, 4.406], [0.0, 4.002, 4.406], [4.002, 8.004, 4.406], [4.002, 4.002, 4.406], [6.003, -0.008, 5.708], [6.003, 3.994, 5.708], [2.001, 8.005, 5.762], [2.001, 4.003, 5.761], [6.003, 1.991, 7.228], [6.003, 5.993, 7.228], [2.002, 2.002, 7.317], [2.002, 6.004, 7.317], [7.972, 1.99, 8.88], [7.973, 5.993, 8.88], [4.033, 1.991, 8.882], [4.034, 5.993, 8.881], [7.286, 7.991, 10.021], [7.288, 3.989, 10.021], [4.723, 7.992, 10.02], [4.725, 3.99, 10.022], [2.009, 1.94, 12.418], [2.009, 5.941, 12.418], [0.036, 3.94, 12.319], [0.037, 7.942, 12.316], [3.981, 3.94, 12.32], [3.981, 7.942, 12.32], [6.012, 1.936, 12.471], [6.012, 5.936, 12.471], [2.009, 5.946, 15.167], [2.009, 1.943, 15.167], [0.006, 3.945, 15.251], [0.002, 7.947, 15.239], [4.013, 3.945, 15.239], [4.014, 7.947, 15.238], [6.013, 1.944, 15.213], [6.013, 5.944, 15.213], [6.014, 5.939, 18.126], [6.013, 1.945, 18.127], [2.011, 5.942, 18.085], [2.011, 1.943, 18.084], [4.012, 7.945, 18.071], [4.011, 3.943, 18.089], [0.006, 7.945, 18.087], [0.008, 3.942, 18.095]]}}], "notes_on_the_results": {"why_null": "Values of interface_energy_J_per_m2 and interface_energy_with_no_reservoir_J_per_m2 that aren't known to be sound are left out.", "notes": ["in cell 1 the two interfaces together are rich in the semiconductor's anions, as the search could choose among a face's endings and add atoms; a real contact with fewer to draw on could have another barrier", "at electron barriers under 0.15 eV the Fermi level is inside r²SCAN's own conduction band, whose electrons may hold the barrier up", "the barrier is that of the arrangements found, and another search could give a different one", "the search could add or remove atoms at the chemical potentials given, as if from a reservoir", "along (001) this ordered alloy is a stack of pure planes, and the search tried only three of each face's four endings, so which parent compound's layer meets the contact, and a surplus of up to a plane, may come from that limit or from only a slight preference"]}, "run_times": ["structure search with the learned potential PET-MAD, 2 runs (102 to 127 atoms): 357 to 359 s each on 16 vCPUs (Intel Xeon).", "r²SCAN relaxation of a contact's cell in our DFT code (102 atoms): 103 s on 16 vCPUs (AMD EPYC).", "r²SCAN single point of a contact's cell in our DFT code (102 atoms): 94 s on 16 vCPUs (Intel Xeon).", "r²SCAN single point of the bulk semiconductor in our DFT code (4 atoms): 9 s on 16 vCPUs (Intel Xeon).", "r²SCAN single points of the bulk references in our DFT code, 2 runs (2 to 4 atoms): 3 to 4 s each on 8 vCPUs (AMD EPYC).", "r²SCAN single points of the bulk references in our DFT code, 5 runs (1 to 4 atoms): 4 to 6 s each on 16 vCPUs (AMD EPYC, Intel Xeon)."]}